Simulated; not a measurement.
{"property": "XPS core-level shifts at a defect", "host": "wurtzite GaN", "formula": "GaN", "space_group": "P6_3mc", "defect": "an interstitial F next to an interstitial F", "symbol": "F_i–F_i(-2)", "charge": -2, "series": ["Core-level shifts of F in wurtzite GaN", "Core-level shifts of the host's atoms around an interstitial guest next to an interstitial F in wurtzite GaN"], "method": "Every value is calculated by DFT, and not measured, in the plane-wave PAW program VASP 6.6.1. The cell has 156 sites, on a lattice from r²SCAN in our DFT code, with one mean-value k-point, a cutoff of 410 eV, a finer grid for the density than usual and the PAW files F, Ga_d_GW and N. The start is the lowest state of this charge in an earlier search of many sites, shapes and spins, in r²SCAN and HSE06. Its relaxation is in the meta-GGA r²SCAN, as a closed shell. That state's bonds, charges and core levels are used to choose at most three atoms, within 5.5 Å of the defect. On that structure, r²SCAN, the screened hybrid HSE06 and the GGA PBEsol give each one's binding energy as the difference of two total energies (ΔSCF), without and with a whole core hole. Its electron leaves the cell, the valence electrons relax, and the atoms and the other core electrons are held. The hole has no spin, and there is no spin–orbit coupling. Such an energy holds a constant of the PAW file, so only its shift is given, from a reference in the same supercell. Our own code aligns each cell with the perfect one by its far atoms' core levels, and takes out the potential of a charged defect's images, as Kumagai and Oba's point charges (Phys. Rev. B 89, 195205) in the crystal's calculated static permittivity. Bader charges are from critic2, with the smooth valence density summed in the whole density's basins, so they can differ from all-electron ones. The warm-ups start from neutral atoms' density, which in a charged cell draws a harmless warning from VASP's mixer (BRMIX).", "definitions": "A positive shift is to a higher binding energy. It's that between two peaks of one sample, with one Fermi level, in the limit of few defects. A defect that moves the Fermi level also moves all the peaks together, which isn't counted. A charged defect's own potential is counted, with no screening by free carriers or by a nearby defect of the other sign. The initial-state part is from the Kohn–Sham core level in the ground state, and the screening part is the rest, which is negative where the electrons screen the hole better than at the reference. The final state is the one that an SCF with a closed shell reached, and there are no satellites, widths or intensities. Few atoms lie beside a dilute defect, so a shift doesn't show that its peak could be seen. A small v is a vacancy.", "lab_check": "This method missed its lab check, whose mark was a mean miss of 25%. On 36 shifts of a host's atom with one or two known bonds changed, r²SCAN's mean miss was 0.63 eV, or 56% of the measured shifts' mean size (59% in HSE06 and 52% in PBEsol). Of the 34 that were measured at 0.3 eV or more, it gave 33 the right sign and 1 almost no shift, but it gave the smaller shift of Si–H in silicon the wrong sign. All are lines of O, C, Si, Ge or As, so no metal's line was checked, and none was measured at a lone defect in a bulk crystal. They are of the same bond at a surface, at an interface or in a film, where its strain, screening and charge differ. Our shift was too large in 13 of the 14 where our defect was charged (mostly O–H), and too small in 15 of the 22 where it was neutral. On 6 shifts between two forms of a guest, mostly in heavily doped or implanted samples, r²SCAN's mean miss was 2.55 eV (89%), with every sign right. Most of that miss is from two shifts in SiO₂ between forms of opposite charge, which it made about 2.5 times too large.", "known_error": "In our tests in r²SCAN, a cell about twice as large moved 35 shifts at 16 charged defects by a mean 0.02 eV (1.5% of their mean size) and at most 0.08, and 12 shifts at 6 neutral ones by a mean 0.04 eV (6%) and at most 0.15, at a deep defect in silicon. A cutoff of 600 eV with harder PAW files for the light elements moved 20 shifts by a mean 0.01 eV (0.7%). Like atoms' core levels in the perfect cells differ by up to 0.04 eV, and mostly by under 0.01, so a shift of under 0.1 eV means little. Searching 61 defects again, with three times the random moves, found a lower state at 7 of their 183 stable charges (4%).", "lines": [{"line": "F 1s", "atom": "F1", "which": "the defect's own F", "neighbours_in_r²SCAN": "5 Ga at 1.91 to 2.45 Å, 4 N at 2.42 to 2.46 Å and 1 F at 2.46 Å", "Bader_charge_in_r²SCAN_e": -0.84, "against": "the line of F_N(+2) in the same crystal", "shift_eV": {"r²SCAN": -3.83, "HSE06": -3.95, "PBEsol": -3.64}, "agreement_between_methods": "The three methods agree on the sign. They span 0.31 eV, or 8% of their mean size.", "parts_in_r²SCAN_eV": {"initial_state": -4.33, "screening": 0.5}, "alignment_and_images_included_in_r²SCAN_eV": -1.22, "reference_sites_in_r²SCAN": [{"neighbours": "4 Ga at 2.19 to 2.28 Å", "Bader_charge_e": -0.83}]}, {"line": "Ga 2p", "atom": "Ga3", "which": "the Ga whose bonds the defect changes most, or one of several such, which is on or near a site of its own, 1.9 Å from the nearest part of the defect", "neighbours_in_r²SCAN": "2 F at 1.91 Å and 3 N at 1.96 to 1.97 Å", "Bader_charge_in_r²SCAN_e": 1.76, "against": "the line of Ga in the perfect crystal", "shift_eV": {"r²SCAN": -0.45, "HSE06": -0.45, "PBEsol": -0.51}, "agreement_between_methods": "The three methods agree on the sign. They span 0.06 eV, or 13% of their mean size.", "parts_in_r²SCAN_eV": {"initial_state": -0.68, "screening": 0.23}, "alignment_and_images_included_in_r²SCAN_eV": -0.56, "reference_sites_in_r²SCAN": [{"neighbours": "4 N at 1.95 Å", "Bader_charge_e": 1.61}]}, {"line": "N 1s", "atom": "N17", "which": "of the N at and around the defect, the one with the largest initial-state shift, which is on or near a site of its own, 2.5 Å from the nearest part of the defect", "neighbours_in_r²SCAN": "4 Ga at 1.87 to 2.05 Å", "Bader_charge_in_r²SCAN_e": -1.58, "against": "the line of N in the perfect crystal", "shift_eV": {"r²SCAN": -2.32, "HSE06": -2.36, "PBEsol": -2.2}, "agreement_between_methods": "The three methods agree on the sign. They span 0.16 eV, or 7% of their mean size.", "parts_in_r²SCAN_eV": {"initial_state": -2.4, "screening": 0.08}, "alignment_and_images_included_in_r²SCAN_eV": -0.55, "reference_sites_in_r²SCAN": [{"neighbours": "4 Ga at 1.95 Å", "Bader_charge_e": -1.61}]}], "structure_in_r²SCAN": {"shape": "One F lies between the sites, with 5 Ga at 1.91 to 2.45 Å, 4 N at 2.42 to 2.46 Å and 1 F at 2.46 Å. One F lies between the sites, with 5 Ga at 1.91 to 2.45 Å, 4 N at 2.42 to 2.46 Å and 1 F at 2.46 Å. Those two atoms are 2.46 Å apart. Of the host's other atoms, these have drawn together: N–Ga from 3.23 to 2.05 Å. Of the host's other atoms, these have drawn apart: Ga–N from 1.95 to 3.32 Å.", "largest_force_eV_per_Å": 0.03, "triplet_above_the_closed_shell_at_this_structure_and_k_point_eV": 2.64, "nearest_and_most_shifted_atoms": {"columns": "atom, x, y and z (Å from the defect's middle), Bader charge (e), and initial-state shift (eV; F 1s, Ga 2p and N 1s) from its own site in the perfect crystal, or for one of the defect's own atoms from its reference", "rows": ["F1 -0.616 1.065 0.001 -0.84 -4.33", "F2 0.616 -1.065 -0.001 -0.84 -4.33", "Ga3 0.549 0.319 -1.315 +1.76 -0.68", "Ga4 2.160 -2.338 -0.865 +1.67 -0.69", "Ga5 -0.944 3.043 -0.869 +1.67 -0.68", "Ga6 -2.532 0.346 -0.890 +1.67 -0.76", "Ga7 -0.968 -2.362 -0.893 +1.67 -0.77", "N8 2.259 -2.455 1.107 -1.59 -0.87", "N9 -1.058 -2.434 1.087 -1.59 -0.87", "N10 -0.998 3.188 1.102 -1.59 -0.86", "N11 -2.645 0.311 1.092 -1.59 -0.86", "N12 2.279 -0.542 -1.687 -1.61 -0.92", "N13 0.669 2.246 -1.687 -1.61 -0.92", "Ga14 -1.002 -0.571 1.771 +1.66 -1.01", "Ga15 0.573 2.232 1.801 +1.63 -0.99", "Ga16 2.220 -0.615 1.802 +1.63 -0.98", "N17 0.640 0.371 2.001 -1.58 -2.40", "N18 -1.103 -0.634 -1.778 -1.61 -1.31", "N19 -1.104 -0.629 3.760 -1.63 -1.32", "N20 0.592 2.342 3.778 -1.64 -1.32", "N21 2.326 -0.649 3.779 -1.64 -1.32", "Ga22 0.610 0.354 4.048 +1.67 -1.23"]}, "references": {"F_N(+2)": "One F lies on a 4-fold site of N, with 4 Ga at 2.19 to 2.28 Å."}, "primitive_cell_Å": ["3.1839 0.0000 0.0000", "-1.5920 2.7574 0.0000", "0.0000 0.0000 5.1846"], "supercell_matrix": [[3, -1, 1], [-2, -3, 2], [1, -2, -2]], "nearest_image_Å": 12.6}, "run_times": ["r²SCAN relaxation in VASP, with core levels and a triplet's single point, 2 runs (156 to 158 atoms): 1,129 to 1,430 s each on 16 vCPUs (AMD EPYC).", "r²SCAN relaxation of the perfect cell in VASP, with core levels (156 atoms): 701 s on 16 vCPUs (AMD EPYC).", "r²SCAN single point in VASP, and its Bader charges in critic2, 3 runs (156 to 158 atoms): 605 to 792 s each on 16 vCPUs (AMD EPYC).", "r²SCAN single points without a core hole and with each, in VASP, from a semilocal warm-up, 4 runs (156 to 158 atoms): 970 to 1,590 s each on 16 vCPUs (AMD EPYC).", "HSE06 single point without a core hole, in VASP, from a semilocal warm-up, 3 runs (156 to 158 atoms): 2,619 to 3,532 s each on 16 vCPUs (AMD EPYC).", "HSE06 single point with a core hole, in VASP, from a semilocal warm-up, 6 runs (156 to 158 atoms): 1,786 to 4,760 s each on 16 vCPUs (AMD EPYC, Intel Xeon).", "PBEsol single points without a core hole and with each, in VASP, from a semilocal warm-up, 4 runs (156 to 158 atoms): 486 to 1,767 s each on 16 vCPUs (AMD EPYC).", "PBEsol single point without a core hole, in VASP, from a semilocal warm-up (156 atoms): 181 s on 16 vCPUs (Intel Xeon)."]}